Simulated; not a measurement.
{"formula": "VCr2C", "space_group": "Cmcm", "property": "dilute substitutional solute", "of": {"solute": "Cu"}, "method": {"name": "r²SCAN supercell, relaxed in a fixed cell and corrected for its strain", "program": "dft", "known_error": "In pure non-magnetic metals, plain r²SCAN missed 22 measured heats of solution by 0.13 eV on average and up to 0.5, 32 changes of volume by 0.6 Å³ and up to 3.8, with transition metals' the worst, and 18 bindings with a vacancy by 0.07 eV and up to 0.2, and all three heats at saturation were 0.3 to 0.7 eV too high; no compound was checked."}, "notes": ["One atom of Cu took the place of one of V or Cr or C in a supercell of 96 atoms that repeats every 10.6 Å, and the atoms were relaxed in the fixed cell. Each of three unlike sites was calculated.", "The remaining notes are on the crystal's structure and ground state.", "r²SCAN puts the magnetic metals Cr, Fe and Co too low in energy beside many of their compounds, so one that has been made can seem unstable, most of all where that element is among its competing phases."], "structure": {"cell": {"a": 2.883, "b": 8.332, "c": 6.569}, "sites": [["V", "4c", 0, 0.0552, 0.25], ["Cr", "8f", 0, 0.3499, 0.0568], ["C", "4c", 0, 0.7604, 0.25]], "relaxed_in": "r²SCAN", "starting_structure": "a calculated one from the Alexandria database"}, "values": {"replaces": "V", "heat_of_solution_from_its_element_eV": 0.7, "chemical_potential_of_the_replaced_atom_for_that_heat_from_its_element_eV": -1.2, "heat_of_solution_at_saturation_eV": 0.7, "change_of_volume_Å3_per_solute_atom": -0.3}, "ground_state": {"method": "r²SCAN", "program": "dft", "energy_above_hull_meV_per_atom": 199, "magnetic_order": "none"}, "notes_on_the_results": {"notes": ["Its heat of solution on V is 0.70 eV, counted from fcc Cu (space group Fm-3m). By these energies the host lies above a mixture of other phases, and so can't grow in equilibrium. The conditions that those would set stand in for its growth, with a chemical potential, counted from the element at 0 K, of −1.20 eV for V. The heat would be 1.25 eV on Cr and 3.38 eV on C. None of the compounds of Cu that were calculated would form first in that growth, so the heat at saturation is the same. The higher the heat at saturation, the less dissolves. The host lies 199 meV per atom above its competing phases of other formulas, and is taken as level with them for the chemical potentials, which is a convention: setting them by the host and some of those phases could move a heat by many times that much.", "With the Cu on V, relaxing moves the nearest atoms: 3 C by 0.12 Å outwards on average; 8 Cr by 0.01 Å inwards on average. The Cu ends 0.14 Å off the site, and as nearest neighbours has 3 C at 2.24 to 2.73 Å and 10 Cr at 2.58 to 2.64 Å. By the cell's stress and the host's bulk modulus, each atom of Cu would shrink the crystal by 0.3 Å³, or 3% of a mean atom's volume. The Cu has next to no moment.", "On Cr the Cu would change the volume by +0.5 Å³, and has 3 C at 2.13 to 2.43 Å, 4 Cr at 2.45 to 2.50 Å and 2 V at 2.50 Å. On C it would change the volume by +9.6 Å³, and has 6 Cr at 2.24 to 2.32 Å and 3 V at 2.38 to 2.54 Å.", "No site between the atoms was calculated. Each cell was relaxed again after the Cu had been pushed 0.3 Å off its place, so that no symmetry could hold it. That gained no more than 0.02 eV. A lower form may still have been missed. Zero-point motion and the entropy of vibrations are left out."]}, "run_times": {"this_property": ["Choice of a supercell: 2 s on 16 vCPUs (Intel Xeon).", "r²SCAN single point, 9 runs: from 28 s (8 atoms, 2,304 k-points) to 9.8 min (96 atoms, 16 k-points, spin-polarised) on 16 vCPUs, summing to 28 min.", "r²SCAN relaxation in a fixed cell, 9 runs (96 atoms, 16 k-points): from 43 s (4 steps) to 1.7 min (6 steps) on 16 vCPUs (AMD EPYC), summing to 9.9 min.", "Together these used 10 vCPU-hours.", "Its runs, timed or not, include those on the perfect crystal, but not any shared ones behind its elements' energies and its competing phases."]}}